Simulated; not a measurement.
{"formula": "AlTiN2", "space_group": "P4/mmm", "property": "electron–phonon coupling and superconductivity", "method": {"name": "Harmonic phonons and their coupling to the electrons by linear response in r²SCAN, without spin–orbit coupling, and then the isotropic Eliashberg equations, with an assumed μ* of 0.13, the conventional value (arXiv:cond-mat/9604124), which we take at the phonons' root mean square energy", "program": "dft", "known_error": "In our tests on 39 superconductors it gave 0.3 to 5.5 times the measured transition temperature, and typically 1.3 times, on 20 its λ was typically 1.5 times the value inferred from experiment, and a few metals that hardly superconduct, or don't, got transitions of up to 12 K."}, "notes": ["The mesh of phonons stands for a supercell 12 Å wide. The electrons' smearing of 0.4 eV, with which the phonons were calculated, can hide a weak charge-density wave.", "Our own script gets the gap at 0 K, which is Δ and not 2Δ, from the isotropic transition by Mitrović's fit, the coherence length from that gap, and the penetration depth from λ and the plasma energy, as means over directions for a crystal without defects."], "caution": "Some of these results are doubtful; see the notes after them.", "values": {"electron_phonon_coupling_lambda": 0.49, "lambda_by_the_element_that_moves": {"Al": 0.12, "Ti": 0.23, "N": 0.14}, "three_lowest_branches_share_of_lambda_percent": 57, "most_strongly_coupled_share_of_the_zone_that_gives_half_of_lambda_percent": 23, "superconducting_temperature_K": 2.2, "superconducting_temperature_at_other_mu_star_K": {"0.10": 3.9, "0.16": 1.1}, "superconducting_temperature_anisotropic_K": 19, "superconducting_temperature_by_mcmillans_formula_K": 2.6, "superconducting_temperature_by_allen_and_dynes_formula_K": 2.6, "superconducting_gap_meV": 0.34, "gap_spread_percent": 370, "london_penetration_depth_nm": 40, "coherence_length_nm": 290, "sommerfeld_coefficient_with_phonon_enhancement_mJ_per_K2_per_mol_of_formula_units": 3.6, "states_of_both_spins_at_fermi_level_per_eV_per_atom": 0.25, "plasma_energy_eV": 6.0, "root_mean_square_fermi_speed_1e6_m_per_s": 0.7, "coupling_weighted_logarithmic_mean_phonon_energy_meV": 33, "coupling_weighted_root_mean_square_phonon_energy_meV": 43, "lambda_times_mean_square_phonon_energy_meV2": 910, "phonon_energy_below_which_half_of_lambda_lies_meV": 30, "highest_phonon_energy_meV": 87}, "structure": {"cell": {"a": 2.927, "c": 4.204}, "sites": [["Al", "1a", 0, 0, 0], ["Ti", "1d", 0.5, 0.5, 0.5], ["N", "1b", 0, 0, 0.5], ["N", "1c", 0.5, 0.5, 0]], "relaxed_in": "r²SCAN", "starting_structure": "an ordered model of a disordered alloy, made by putting other elements into a structure from the Materials Project or the Crystallography Open Database and relaxing it with the learned potential PET-OMat"}, "ground_state": {"method": "r²SCAN", "program": "dft", "energy_above_hull_meV_per_atom": 267, "magnetic_order": "none"}, "notes_on_the_results": {"notes": ["The anisotropic transition temperature is from equations that let the gap vary over the Fermi surface, and follow the density of states away from the Fermi level. At a quarter of that temperature, the middle 90% of the states at the Fermi level have gaps of 0.03 to 3.17 meV, a spread of 368% of their mean. Those gaps fall into two groups, with about 75% of the states near 0.09 and the rest near 3.07 meV.", "With an eighth of the points on the mesh for the Fermi surface, λ comes out 3% lower, and the transition 0.3 K lower. The full mesh's density of states is within 3% of the converged one. The phonons' own mesh wasn't refined.", "The anisotropic transition temperature is over three times the isotropic one. It and the gaps' spread may rest on the coupling between a few states, which the mesh may not resolve.", "The remaining notes are on the crystal's structure and ground state.", "Another structure of this formula, one from the Materials Project in space group R-3m, lies 50 meV per atom below the crystal."]}, "run_times": {"this_property": ["r²SCAN single point (4 atoms, 256 k-points): 5 s on 4 vCPUs (AMD EPYC).", "r²SCAN relaxation (4 atoms, 972 k-points, 5 steps): 7 s on 4 vCPUs (AMD EPYC).", "r²SCAN relaxation (4 atoms, 5,632 k-points, 5 steps): 7 s on 16 vCPUs (AMD EPYC).", "r²SCAN DFPT electron–phonon coupling with its ground state, Boltzmann resistivity and Eliashberg equations (4 atoms, 864 k-points, 32-point q-mesh, 23,328-point fine k- and q-mesh): 14 min on 16 vCPUs (AMD EPYC).", "Together these used 3.8 vCPU-hours."]}}